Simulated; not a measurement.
{"formula": "GaS", "space_group": "P-6m2", "property": "point defect", "of": {"defect": "N on S's site", "site": ["S", "2i", "2/3", "1/3", 0.1475]}, "method": {"name": "r²SCAN+rVV10 supercell at one k-point, searched from several starting structures in PBEsol, corrected for its size, and set against HSE06's band edges", "program": "VASP 6.6.1, with our DFT code for the band edges and the permittivity, and pydefect 0.10.1 for the correction", "known_error": "Twenty-four acceptors' levels were 0.26 eV from measured ones on average, and mostly too deep; formation energies were 0.5 eV off for Schottky and Frenkel pairs, nearly all in halides, and a like calculation of neutral oxygen vacancies was 0.8 eV off."}, "notes": ["N₂ is taken as no richer than at 1000 K and 1 bar, and all else is at 0 K.", "Only the nearest neighbours are listed, so longer bonds may be left out.", "The remaining notes are on the crystal's structure and ground state.", "The gap in r²SCAN+rVV10 is typically 20 to 30% too narrow, by our tests."], "caution": "Some of these results are doubtful; see the notes after them.", "values": {"host_band_gap_eV": 2.4, "stable_charges": [0, -1], "transition_levels": [{"charges": "0/-1", "above_valence_band_eV": 0.58, "below_conduction_band_eV": 1.82}], "formation_energy_with_fermi_level_at_valence_band_top_eV": {"0": 2.09, "-1": 2.67}, "formation_energy_with_fermi_level_in_mid_gap_eV": 1.48, "growth_for_these_energies": {"favours_the_defect": "most", "chemical_potentials_from_elements_at_0_K_eV": {"N": -1.43, "S": -1.55}, "in_equilibrium_with": ["solid GaN from the Materials Project"]}, "unpaired_electrons": {"0": 1, "-1": 0}, "capture_of_a_carrier": {"charge_before": 0, "captures": "electron", "zero_phonon_line_eV": 1.82, "relaxation_energy_eV": 0.24, "mean_phonon_energy_meV": 33, "huang_rhys_factor": 7.3, "classical_barrier_to_nonradiative_capture_eV": 2.6, "emission_peak_if_radiative_eV": 1.58, "emission_width_at_300_K_eV": 0.28}}, "structure": {"cell": {"a": 3.58, "c": 15.522}, "sites": [["Ga", "2g", 0, 0, 0.0785], ["Ga", "2h", "1/3", "2/3", 0.4215], ["S", "2g", 0, 0, 0.3525], ["S", "2i", "2/3", "1/3", 0.1475]], "relaxed_in": "r²SCAN+rVV10", "starting_structure": "a calculated one from the Alexandria database"}, "ground_state": {"method": "r²SCAN+rVV10", "program": "our DFT code", "energy_above_hull_meV_per_atom": 0, "magnetic_order": "none"}, "notes_on_the_results": {"notes": ["Charges from +1 to −1 were calculated, in a supercell of 56 atoms whose images lie 9.5 Å apart. There, at one mean-value k-point, away from Γ, VASP relaxed ten defect structures with PBEsol, and then, with r²SCAN+rVV10, the best at each charge that the defect held. A relaxation stops, often at its first step in the second functional, once it is predicted to gain under 4 meV more in the first or 8 meV in the second, and that gain is counted. One that runs out of steps may have up to 50 meV left. The size correction (after Kumagai and Oba) uses a static permittivity of 5.4 to 9.5 by axis. Of two sites it is on the one that is lowest at a charge of −1, by 0.02 eV in PBEsol. Its other charges were started only there, and on another site its levels may differ.", "Aligned by the mean electrostatic potential, HSE06's valence-band top lies 0.29 eV below r²SCAN+rVV10's, and its conduction-band bottom 0.20 eV above r²SCAN+rVV10's, whose gap is 1.91 eV with the supercell's settings. Unless it is said below, a deep level stays put while those edges move, so its depth changes by that edge's shift.", "At a charge of −1, it has 3 Ga at 1.92 Å, where S had 3 Ga at 2.33 Å, and lies 0.4 Å off the site. At a charge of 0, with one unpaired electron and 52% of the atoms' spin on one N, it has 3 Ga at 1.93 Å, where S had 3 Ga at 2.33 Å, and lies 0.6 Å off the site.", "At a charge of 0 the defect can capture an electron from the conduction-band bottom, which frees 1.82 eV. The atoms then move, by 1.5 amu^½ Å in mass-weighted distance, and give 0.24 eV to phonons, so the emission peaks at 1.58 eV. Of that relaxation, 0.09 eV is the correction for the cell's size, mostly for the ions' polarisation beyond it. The motion and its forces are only those within the cell. By the forces that set off that motion, the phonons' mean energy is 33 meV, and so the Huang–Rhys factor is 7.3. That makes the band 0.21 eV wide at half its height in the cold, and 0.28 eV at 300 K. The two states' parabolas cross 2.6 eV up, which is the classical barrier to capture without light. Any error in HSE06's gap passes into these energies. Stiff modes rule the phonons' mean energy, so the Huang–Rhys factor is a lower bound. In our tests in GaN, this method's emission peaks were 0.15 to 0.9 eV too low.", "These numbers aren't settled, and are only for information. With the Fermi level at the valence-band top, the formation energy came out at 2.92 eV at a charge of +1."]}, "run_times": {"this_property": ["Our DFT code, r²SCAN single point, 2 runs (8 atoms): 7 s (98 k-points) and 10 s (363 k-points) on 4 vCPUs (AMD EPYC).", "Our DFT code, r²SCAN single point with band energies, 2 runs (8 atoms, 98 k-points): 8 s (bands at 12 k-points) and 11 s (bands at 53 k-points) on 4 vCPUs (AMD EPYC).", "Our DFT code, HSE06 single point with band energies (8 atoms, 98 k-points, bands at 3 k-points): 39 s on 16 vCPUs (AMD EPYC).", "Our DFT code, r²SCAN single point with band energies (8 atoms, 128 k-points, bands at 4 k-points): 9 s on 4 vCPUs (Intel Xeon).", "Our DFT code, r²SCAN DFPT Γ-point phonons, permittivity and Born charges with their ground state (8 atoms, 128 k-points, further k-points of its own for the field's response): 27 s on 16 vCPUs (AMD EPYC).", "pydefect, finite-size charge corrections, 11 runs: 2 s each on 4 vCPUs (Intel Xeon), summing to 22 s.", "Its runs, timed or not, include those on the perfect crystal, and any on an element, but not those behind its hull of competing phases."]}}